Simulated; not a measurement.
{"formula": "Rh2In2Sn", "space_group": "P4/mbm", "property": "optical response and colour of a metal", "method": {"name": "r²SCAN", "program": "dft", "known_error": "In our tests on 21 metals, its reflectance near 633 nm missed the measured one by 4 percentage points in the median, but by 19 to 28 in copper, TiN and AuAl₂, and in an earlier test by 38 in VN."}, "notes": ["The spectrum is that of independent particles, without local fields or spin–orbit coupling. The free electrons' damping isn't calculated, but taken as 0.1 eV. The transitions between bands are smeared by 0.1 eV, and their lifetimes, which would smooth peaks and dips, are left out.", "A reflectance is a flat surface's at normal incidence, and the colour is that of its mirror reflection in daylight. They and ε are means over polarisations. The film is free-standing and has that mean ε, and the sunlight is AM1.5G. The sphere is far smaller than the wavelength, and a value for a range is a mean over photon energy.", "The lowest plasmon is taken as the first energy at which ε₁ rises through zero with an ε₂ under 2, or under 5 if that zero is sharp. The strongest peak of energy loss can lie far higher. Over 8 eV ε₁ often grazes zero, so the plasmon can be many eV wide, and another zero could have counted. Its energy hasn't been tested against measurement."], "caution": "The crystal's structure or ground state is in some doubt; see the notes after the results.", "structure": {"cell": {"a": 7.04, "c": 3.766}, "sites": [["Rh", "4g", 0.1522, 0.6522, 0], ["In", "4h", 0.351, 0.851, 0.5], ["Sn", "2a", 0, 0, 0]], "relaxed_in": "r²SCAN", "starting_structure": "a calculated one from the Alexandria database"}, "values": {"unscreened_plasma_energy_of_free_electrons_eV": 4.71, "least_unscreened_plasma_energy_over_polarisations_eV": 4.56, "polarisation_of_plasmon_and_onset": "none, as they are those of the mean ε", "lowest_plasmon_eV": 13.14, "interband_onset_eV": null, "reflectance_percent": {"450 nm": 46, "550 nm": 51, "633 nm": 55, "650 nm": 55}, "permittivity_at_633_nm": {"ε1": -1.9, "ε2": 19}, "interband_ε2": {"0.5 eV": 27, "0.75 eV": 24, "1 eV": 21, "1.25 eV": 25, "1.5 eV": 24, "2 eV": 18, "3 eV": 11, "5 eV": 12}, "plasmonic_quality_−ε1/ε2_at_633_nm": 0.1, "colour_CIELAB": {"L*": 77, "a*": 2, "b*": 6, "C*": 7}, "sunlight_absorbed_by_an_opaque_piece_percent": 44, "daylight_through_a_10_nm_film_percent": 29, "width_of_hyperbolic_range_eV": 0.0, "absorption_of_a_small_sphere_in_water_um2_per_um3": {"400 to 700 nm": 19, "700 to 1350 nm": 6.0}, "mean_interband_ε2_from_800_to_2500_nm": 24}, "ground_state": {"method": "r²SCAN", "program": "dft", "energy_above_hull_meV_per_atom": 129, "magnetic_order": "none"}, "notes_on_the_results": {"notes": ["The free electrons' plasma energy is 4.71 eV (4.6 across c and 5.0 along c). The mean ε₁ first rises through zero at 1.15 eV, but with an ε₂ of 25 that is too damped to count as a plasmon. The lowest zero that is sharp, or has little loss, is the plasmon at 13.14 eV.", "Up to 8 eV, the mean ε₂ of the transitions between bands has a local peak of 15 at 4.6 eV. It is already over 1 at 0.3 eV, the lowest energy that is looked at, so no onset is given. A clear window, in which it stays under 1 just above the plasmon, is looked for only where the plasmon lies under 5 eV.", "The absorption of a small sphere of it in water has no strong, clear peak between 0.5 and 5 eV, but rises to 42 μm² per μm³ by 5 eV. The sphere's plasmon needs ε₁ near −3.5 and a small ε₂.", "From 2.38 eV to 2.95 eV, ε₁ is negative for one polarisation and positive for another, and that is the widest of several such stretches. But to count as hyperbolic it has to be larger in size than ε₂ in both, and no such range is 0.05 eV wide. Within that stretch it comes nearest at 2.60 eV, where ε is 1.4 + 14i across c and −3.4 + 10i along c.", "The remaining notes are on the crystal's structure and ground state.", "Another structure of this formula, one from Alexandria in space group P-3m1, lies 119 meV per atom below the crystal."]}, "run_times": {"this_property": ["r²SCAN single point with independent-particle optics (10 atoms, 288 k-points, 72-point k-mesh for the optics, 151 bands, k·p interpolation between the k-points): 98 s on 4 vCPUs (Intel Xeon)."]}}